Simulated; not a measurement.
{"material": "amorphous Sb₂₂Ge₇Te₇₁", "family": "selector and phase-change alloys", "design": {"base": "Te", "second": "Sb", "second_percent": 22, "third": "Ge", "third_percent": 7, "fourth": null, "fourth_percent": 0}, "nominal_atomic_percent": {"Ge": 7.0, "Sb": 22.0, "Te": 71.0}, "method": "A learned potential (a NEP) cooled 6 melts of about 100 atoms (starting temperature 1200 K) at 0.7 to 2.1 K/ps, under 0.3 GPa, and another, PET-MAD, annealed them. r²SCAN+rVV10 then relaxed each glass's atoms and volume at 0 K. The melts were cooled under a load, which was chosen to bring six trial glasses near their measured densities. So fast a quench leaves more disorder than a real glass has, and the composition may really crystallise or unmix. VASP then calculated the cells in r²SCAN+rVV10 at one k-point, without spin. A cell counts as relaxed if no force is over 0.15 eV/Å. A learned potential proposes how the ions follow a strain or a field, and directions in which it slides are pinned. That can leave one cell's modulus a fifth too high. The moduli are Voigt's averages, an upper bound. Neighbours are counted within 0.4 Å of the sum of their covalent radii but not across four-membered rings, and their means are over the atoms. The mean bond length averages each kind of bond's median. The formation energy is from the elements' crystals and molecules, whose runs had their own cutoff and k-meshes, with no correction. The electrons' responses are plain r²SCAN's. The spectrum is of independent electrons on a finer mesh, with the empty bands raised by HSE06's shift. Tauc's line is fitted where α is 100,000 to 400,000 per cm. The index is at 1550 nm, from that spectrum alone. The index leaves out the defects' absorption, below the Tauc gap or under 0.25 eV in r²SCAN. A nearly gapless cell's index can be a fifth from the others'.", "check_against_measurements": {"summary": "Against measurements on chalcogenide films and glasses, this method's mean error, and its root-mean-square error in a change, were: density 3% low and 4% (32 cases, and 1 with no value); Young's modulus 14% low and 20% (32 cases); index 7% high and 11% (18 cases); dielectric constant κ 4% high and 24% (8 cases, and 2 with no value); Tauc gap 22% low and 29% (27 cases). Over amorphous materials of all sorts, they were 1% high and 2% for 50 bond lengths, and 1% high and 13% for 53 coordination numbers. Between like materials the Tauc gap did no better than predicting no change. There were too few cases to judge dielectric constant κ. No formation energy or thermal conductivity was compared.", "properties": {"density": {"bar": "met", "least_change_taken_as_resolved": "10%"}, "Young's modulus": {"bar": "missed, with an error in a change of 20%, against a bar of 13% and 44% for predicting no change", "least_change_taken_as_resolved": "22%"}, "refractive index": {"bar": "missed, with an error in a change of 11%, against a bar of 3.5% and 22% for predicting no change", "least_change_taken_as_resolved": "13%"}, "mean bond length": {"bar": "missed, with an error in a change of 2.7% among films, against a bar of 2% and 22% for predicting no change", "least_change_taken_as_resolved": "4%"}, "mean coordination number": {"bar": "missed, with an error in a change of 13% (15% among films), against a bar of 10% and 69% for predicting no change", "least_change_taken_as_resolved": "17%"}}, "failed": {"Tauc gap, between like materials": "an error in a change of 29%, against a bar of 9% and 24% for predicting no change"}}, "remarks": ["Tauc's line is fitted to the cells' mean r²SCAN spectrum of independent electrons, raised by that much, where α is 100,000 to 400,000 cm⁻¹."], "density_g_per_cm3": {"mean": 5.763, "standard_error": 0.045, "cells": 6}, "youngs_modulus_gpa": {"mean": 20.706, "standard_error": 0.345, "cells": 6}, "refractive_index": {"mean": 4.883, "standard_error": 0.054, "cells": 4}, "tauc_gap_ev": {"mean": 0.623, "standard_error": 0.049, "cells": 4}, "mean_coordination": {"mean": 2.567, "standard_error": 0.03, "cells": 6}, "mean_bond_length_angstrom": {"mean": 2.846, "standard_error": 0.007, "cells": 6}, "formation_energy_ev_per_atom": {"mean": 0.041, "standard_error": 0.002, "cells": 6}, "reuss_lower_bound_on_youngs_modulus_gpa": 18.146, "neighbours": {"Ge": {"Ge": {"number": 0.095, "median_distance_angstrom": 2.461}, "Te": {"number": 3.619, "median_distance_angstrom": 2.636}}, "Sb": {"Sb": {"number": 0.076, "median_distance_angstrom": 2.917}, "Te": {"number": 3.242, "median_distance_angstrom": 2.908}}, "Te": {"Ge": {"number": 0.357, "median_distance_angstrom": 2.636}, "Sb": {"number": 1.005, "median_distance_angstrom": 2.908}, "Te": {"number": 0.859, "median_distance_angstrom": 2.875}}}, "spectrum": {"note": "Near and below the gap it includes the defect states that so fast a quench leaves.", "photon_energy_ev": [0.1, 0.6, 1.1, 1.6, 2.1, 2.6, 3.1, 3.6], "epsilon_2": [0.0, 5.507, 9.28, 17.836, 21.968, 21.046, 17.791, 13.947]}, "notes_on_the_results": {"remarks": ["5 of the 6 melts showed Bragg peaks at first, and ended amorphous only when cooled again, faster.", "Cell 1 gave no response to a field. The electrons didn't reach self-consistency.", "Cell 2 gave no response to a field. Its gap in r²SCAN is under 0.25 eV, which is too narrow for a finite field.", "Cell 3 gave no response to a field. Its gap in r²SCAN is under 0.25 eV, which is too narrow for a finite field.", "Cell 4 gave no response to a field. The electrons didn't reach self-consistency.", "HSE06's highest filled and lowest empty levels at Γ, which may be a defect's, lie 0.89, 0.24, 0.39, 0.92 eV apart in the cells. It puts the six levels on each side of the gap 0.28 eV further apart, on average, than r²SCAN does.", "The cells' own indices are 5.023, 4.797, 4.919, 4.816, and those cells' mean density is 5.721 g/cm³.", "These cells' mean spectrum absorbs at the index's wavelength (α is about 40,000 cm⁻¹), so that figure is the real part."]}, "run_times": ["melt and quench on a learned NEP in LAMMPS, and an anneal on PET-MAD-S 1.6, 6 runs (100 atoms): 1,802 to 2,299 s each on 4 vCPUs (AMD EPYC).", "r²SCAN+rVV10 relaxation in VASP, 6 runs (100 atoms): 1,012 to 3,919 s each on 16 vCPUs (AMD EPYC, Intel Xeon).", "a step, with no result, 4 runs: 103 to 18,853 s each on 16 vCPUs (AMD EPYC, Intel Xeon).", "r²SCAN+rVV10 elastic constants in VASP, 6 runs (100 atoms): 1,135 to 2,896 s each on 16 vCPUs (AMD EPYC, Intel Xeon).", "HSE06 levels in VASP, 4 runs (100 atoms): 208 to 703 s each on 16 vCPUs (AMD EPYC, Intel Xeon).", "r²SCAN optical spectrum in VASP, 4 runs (100 atoms): 849 to 1,049 s each on 16 vCPUs (AMD EPYC)."]}